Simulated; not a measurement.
{"formula": "Cs3Hg2Cl2F5", "space_group": "I4/mmm", "property": "spin–orbit splittings at the band edges", "method": {"name": "r²SCAN with spin–orbit coupling", "program": "dft", "known_error": "In our tests on 11 semiconductors with no atom heavier than tellurium, r²SCAN's split-off energies were typically 5% under the measured ones (in Carrier and Wei, arXiv:cond-mat/0403409), while its gaps are usually too narrow, and its spin splittings have had only one test against measurement (Sakano et al., arXiv:1205.3005)."}, "notes": ["The bands, and so the gap, were made self-consistent with spin–orbit coupling, with no atom moved.", "The crystal has an inversion, which with time reversal keeps every level twofold, so no band's spins are split.", "Coordinates of k are in the reciprocal axes of the conventional cell.", "The remaining notes are on the crystal's structure and ground state.", "The gap of a halide in r²SCAN+rVV10 is typically 25 to 35% too narrow, by our tests."], "values": {"r²SCAN_gap_without_the_coupling_eV": 1.98, "r²SCAN_gap_with_the_coupling_eV": 1.89, "valence_top_at": "zone-boundary point k = (0.5, 0.5, 0)", "conduction_bottom_at": "Γ", "valence_spin_splitting_meV": 0, "valence_spin_splitting_coefficient_α_eV_Å": 0, "conduction_spin_splitting_meV": 0, "conduction_spin_splitting_coefficient_α_eV_Å": 0}, "structure": {"cell": {"a": 4.745, "c": 24.564}, "sites": [["Cs", "2a", 0, 0, 0], ["Cs", "4e", 0, 0, 0.1648], ["Hg", "4e", 0, 0, 0.4094], ["Cl", "4e", 0, 0, 0.3069], ["F", "2b", 0, 0, 0.5], ["F", "8g", 0, 0.5, 0.0851]], "relaxed_in": "r²SCAN+rVV10", "starting_structure": "a calculated one from the Alexandria database"}, "ground_state": {"method": "r²SCAN+rVV10", "program": "dft", "energy_above_hull_meV_per_atom": 4, "magnetic_order": "none"}, "notes_on_the_results": {"notes": ["Without the coupling, neither edge is a threefold level that lies clear of the other bands, so no split-off energy is given."]}, "run_times": {"this_property": ["r²SCAN single point, 2 runs (12 atoms): 12 s (49 k-points) and 20 s (128 k-points) on 4 vCPUs (Intel Xeon).", "r²SCAN single point with band energies, 2 runs (12 atoms, 49 k-points): 11 s (bands at 15 k-points) and 17 s (bands at 49 k-points) on 4 vCPUs (Intel Xeon).", "r²SCAN+SOC single point with band energies (12 atoms, 49 k-points, with a search for the band edges over many further k-points): 8 s on 16 vCPUs (AMD EPYC).", "Together these used 6.1 vCPU-minutes."]}}